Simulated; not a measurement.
{"formula": "V3Ir5", "space_group": "Cmmm", "property": "Bader charges", "method": {"name": "r²SCAN, with Bader's analysis of the density", "program": "our DFT code", "known_error": "In our tests on over 100 crystals, our DFT code's and VASP's mean charges of an element differed by 0.01 e in the median, and by about 0.3 e at most, in perchlorates, where our DFT code's match a calculation with all the electrons."}, "notes": ["Sites are numbered by element in the order of the structure's list, and are given only where an element's atoms differ by 0.05 e or more.", "A Bader charge is not an oxidation state: in a salt it's usually smaller, and in an alloy it also counts how the atoms share the space.", "Our own script averages the atoms' charges, and gives any maximum of the density on a bond between two like atoms of a non-metal or metalloid to those atoms.", "Electrons between the atoms, as in an electride, count as an atom's unless the density has a maximum there.", "The values leave out spin–orbit coupling.", "The remaining notes are on the crystal's structure and ground state.", "r²SCAN can give a metal moments that are too large, or that the real one lacks, and can choose the wrong order."], "caution": "The crystal's structure or ground state is in some doubt; see the notes after the results.", "values": {"mean_charges_e": {"V": 1.29, "Ir": -0.77}, "charges_of_unlike_sites_e": {"V1": 1.22, "V2": 1.32, "Ir1": -0.48, "Ir2": -0.83, "Ir3": -0.86}, "mean_basin_volumes_Å3": {"V": 8.9, "Ir": 16.8}}, "structure": {"cell": {"a": 7.45, "b": 7.731, "c": 3.835}, "sites": [["V", "2a", 0, 0, 0], ["V", "4j", 0, 0.262, 0.5], ["Ir", "2b", 0.5, 0, 0], ["Ir", "4e", 0.25, 0.25, 0], ["Ir", "4h", 0.2405, 0, 0.5]], "relaxed_in": "r²SCAN", "starting_structure": "a calculated one from the Alexandria database"}, "ground_state": {"method": "r²SCAN", "program": "our DFT code", "energy_above_hull_meV_per_atom": 43, "magnetic_order": "antiferromagnetic", "kind_of_order_is_decided_in_this_method": false}, "notes_on_the_results": {"notes": ["The remaining notes are on the crystal's structure and ground state.", "Another structure of this formula, one built by analogy with a form of V₃Rh₅, in space group Amm2, lies 16 meV per atom below the crystal.", "The magnetic order is undecided, since the lowest states are too close to rank with confidence."]}, "run_times": {"this_property": ["Our DFT code, r²SCAN single point with Bader charges (16 atoms, 400 k-points, spin-polarised): 28 s on 16 vCPUs (AMD EPYC)."]}}